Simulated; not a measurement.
{"formula": "GeTe", "space_group": "R3m", "property": "point defect", "of": {"defect": "interstitial Ru"}, "method": {"name": "r²SCAN+rVV10 supercell at one k-point, searched from several starting structures in PBEsol, corrected for its size, and set against HSE06's band edges, with the energies of the states that are stable or nearly so from a larger supercell of 100 atoms", "program": "VASP 6.6.1, with our DFT code for the band edges and the permittivity, and pydefect 0.10.1 for the correction", "known_error": "Twenty-nine levels of Ti to Cu, nearly all in tetrahedral semiconductors, were 0.2 eV from measured ones on average, but both in gaps of over 3.5 eV were 0.8 too high; formation energies were 0.5 eV off for Schottky and Frenkel pairs, nearly all in halides, and a like calculation of neutral oxygen vacancies was 0.8 eV off; those tests had no larger supercell and no 4d or 5d guest. This method failed a later check on impurities in Ge, which was that check's only host with a gap under 1 eV. It missed 7 of 21 measured levels, and we allowed at most a fifth. With each missed one put at a band edge, it was off by 24% of the gap on average, and a guess of mid-gap by 23%. That leaves out 9 more, which it hadn't settled or hadn't been run for."}, "notes": ["Charges from +4 to −2 were calculated, in a supercell of 50 atoms whose images lie 10.8 Å apart. There, at one mean-value k-point, away from Γ, VASP relaxed 20 defect structures with PBEsol, and then, with r²SCAN+rVV10, the best at each charge that the defect held. A relaxation stops, often at its first step in the second functional, once it is predicted to gain under 4 meV more in the first or 8 meV in the second, and that gain is counted. One that runs out of steps may have up to 50 meV left. The size correction (after Kumagai and Oba) uses a static permittivity of 39 to 104 by axis.", "The remaining notes are on the crystal's structure and ground state.", "A real form can lie above another if it is made at high pressure or temperature. DFT can also misrank two forms, as r²SCAN puts rutile above anatase, and hcp Co above bcc.", "Without spin–orbit coupling, a narrow gap in r²SCAN+rVV10 of a compound of Sb, Te, Hg or Tl can be too wide as well as too narrow."], "caution": "Some of these results are doubtful; see the notes after them.", "values": {"host_band_gap_eV": 0.73, "stable_charges": [1, 0, -1, -2], "transition_levels": [{"charges": "+1/0", "above_valence_band_eV": 0.0, "below_conduction_band_eV": 0.72}, {"charges": "0/-1", "above_valence_band_eV": 0.37, "below_conduction_band_eV": 0.36}, {"charges": "-1/-2", "above_valence_band_eV": 0.43, "below_conduction_band_eV": 0.29}], "formation_energy_with_fermi_level_at_valence_band_top_eV": {"+3": 3.15, "+1": 2.44, "0": 2.44, "-1": 2.81, "-2": 3.25}, "formation_energy_with_fermi_level_in_mid_gap_eV": 2.44, "growth_for_these_energies": {"favours_the_defect": "most", "chemical_potentials_from_elements_at_0_K_eV": {"Ru": -1.06}, "in_equilibrium_with": ["elemental Ge", "solid RuTe₂ from the Materials Project"]}, "unpaired_electrons": {"+1": 1, "0": null, "-1": 1, "-2": 0}, "capture_of_a_carrier": {"charge_before": -1, "captures": "hole", "zero_phonon_line_eV": 0.37, "relaxation_energy_eV": 0.14, "mean_phonon_energy_meV": 12, "huang_rhys_factor": 11.4, "classical_barrier_to_nonradiative_capture_eV": 0.09, "emission_peak_if_radiative_eV": 0.23, "emission_width_at_300_K_eV": 0.2}}, "structure": {"cell": {"a": 4.172, "c": 10.81}, "sites": [["Ge", "3a", 0, 0, 0], ["Te", "3a", 0, 0, 0.4677]], "relaxed_in": "r²SCAN+rVV10", "starting_structure": "a calculated one from the Materials Project"}, "ground_state": {"method": "r²SCAN+rVV10", "program": "our DFT code", "energy_above_hull_meV_per_atom": 24, "magnetic_order": "none"}, "notes_on_the_results": {"notes": ["Aligned by the mean electrostatic potential, HSE06's valence-band top lies 0.09 eV below r²SCAN+rVV10's, and its conduction-band bottom 0.12 eV above r²SCAN+rVV10's, whose gap is 0.52 eV with the supercell's settings. These values leave out spin–orbit coupling, which narrows the ground state's gap by 0.08 eV. Unless it is said below, a deep level stays put while those edges move, so its depth changes by that edge's shift.", "With r²SCAN+rVV10, VASP also relaxed the states that are stable or nearly so in a larger supercell, of 100 atoms whose images lie 14.0 Å apart, and corrected them likewise. That changed their energies by −0.23 eV at +2, −0.26 eV at +1, −0.30 eV at 0, −0.15 eV at −1 and 0.00 eV at −2. The results include those changes, while the structures, the relaxation that follows a capture and any other state's energy are the first cell's. Counting from the valence-band top, the first cell alone gave (+2/+1) at 0.00 eV; (+1/0) at 0.04 eV; (0/−1) at 0.22 eV; (−1/−2) at 0.27 eV. A still larger cell might move (0/−1) and (−1/−2) by up to as much again, either way.", "At a charge of +1, with one unpaired electron and 54% of the atoms' spin on one Ru, it has 4 Ge at 2.47 to 2.76 Å and 4 Te at 2.67 to 2.90 Å. At a charge of 0, it has 4 Ge at 2.44 to 2.70 Å and 4 Te at 2.67 to 2.92 Å. At a charge of −1, with one unpaired electron and 53% of the atoms' spin on one Ru, it has 4 Ge at 2.47 to 2.72 Å and 4 Te at 2.66 to 2.94 Å. At a charge of −2, it has 4 Ge at 2.44 to 2.66 Å and 4 Te at 2.68 to 2.84 Å.", "From its element at 0 K, whatever else that would form, it costs 1.06 eV less.", "At a charge of −1 the defect can capture a hole from the valence-band top, which frees 0.37 eV. The atoms then move, by 2.9 amu^½ Å in mass-weighted distance, and give 0.14 eV to phonons, so the emission peaks at 0.23 eV. Of that relaxation, 0.02 eV is the correction for the cell's size, mostly for the ions' polarisation beyond it. The motion and its forces are only those within the cell. By the forces that set off that motion, the phonons' mean energy is 12 meV, and so the Huang–Rhys factor is 11. That makes the band 0.10 eV wide at half its height in the cold, and 0.20 eV at 300 K. The two states' parabolas cross 0.09 eV up, which is the classical barrier to capture without light. Any error in HSE06's gap passes into these energies. Stiff modes rule the phonons' mean energy, so the Huang–Rhys factor is a lower bound. This isn't the light of a transition within Ru's own d or f shells, which wasn't calculated. In our tests in GaN, this method's emission peaks were 0.15 to 0.9 eV too low.", "Where Ru has a partly filled d or f shell, its levels are less sure, since r²SCAN misplaces such a shell. The spin isn't settled, since in the first supercell, with two unpaired electrons the charge of 0 lies only about 0.03 eV higher than with none. That near the conduction-band bottom, and at so high a charge, (−1/−2) may not lie in the gap at all, given the error of the correction for the cell's size.", "These numbers aren't settled, and are only for information. With the Fermi level at the valence-band top, the formation energy came out at 3.47 eV at a charge of +4 and 2.47 eV at +2.", "At a charge of +3, where it isn't stable, the last carriers may be the band's own, which only so small a cell holds near the defect. The level (+1/0) lies inside r²SCAN's own valence band, and would leave the gap if it moved with that edge to HSE06's. The level (+1/0) lies so near the valence-band top that the charge +1 may not be stable. The charge −1 is stable by only 0.03 eV, which is within this method's error, so it may not be stable at all. Each charge's spin was chosen at a k-point that splits degenerate levels, and in PBEsol unless another came close there, so a higher one may be the true one. Only its likeliest places were calculated, so a lower one may have been missed. Only the nearest neighbours are listed, so longer bonds may be left out.", "The functionals r²SCAN+rVV10, HSE06 and DD-RSH-CAM agree that this defect can turn positive (a donor level) or negative (an acceptor level), but not on its charges: in r²SCAN+rVV10 and DD-RSH-CAM it is stable at a charge of +1, 0, −1 and −2; in HSE06 at +2, +1, 0, −1 and −2. A level counts here however deep it is, and needn't dope the crystal. Of the levels that can be compared, (−1/−2) differs most: r²SCAN+rVV10, HSE06 and DD-RSH-CAM put it 59%, 75% and 82% of the way up their gaps, and differ by 23% of the gap. These results aren't independent: each hybrid starts from r²SCAN+rVV10's structures and spins and tries no other charge, and r²SCAN+rVV10 takes HSE06's band edges.", "Across a series of dopants between the atoms in this crystal, r²SCAN+rVV10 and HSE06 agree on the trend of the levels that both give as values. Among 9 dopants, 19 pairs of those levels have the same charges and lie at least 5% of the gap apart in some functional, and both put 19 of these pairs in the same order. That leaves out any level that one of them doesn't settle, on which they may agree less. On whether a dopant can turn positive, negative, both or neither anywhere in the gap, they agree for 14 of the 17 whose stable charges both give. DD-RSH-CAM has too few of those levels to be compared.", "The remaining notes are on the crystal's structure and ground state.", "The crystal lies 24 meV per atom above another structure of this formula, one from Alexandria in space group R-3m, whose strongest bonds, judged by their lengths, form layers."]}, "run_times": {"this_property": ["Our DFT code, r²SCAN single point, 2 runs (2 atoms): 4 s (9×9×9 k-mesh) and 7 s (196 k-points) on 4 vCPUs (Intel Xeon).", "Our DFT code, r²SCAN single point with band energies, 4 runs (2 atoms): from 4 s (432 k-points, bands at 45 k-points) to 12 s (432 k-points, bands at 249 k-points) on 4 vCPUs, summing to 24 s.", "Our DFT code, HSE06 single point with band energies (2 atoms, 7×7×7 k-mesh, bands at 8 k-points): 24 s on 16 vCPUs (AMD EPYC).", "Our DFT code, r²SCAN DFPT Γ-point phonons, permittivity and Born charges with their ground state (2 atoms, 9×9×9 k-mesh, 18×18×18 k-mesh for the density and further k-points of its own for the field's response): 2.0 min on 4 vCPUs (AMD EPYC).", "pydefect, finite-size charge corrections, 30 runs: 2 to 3 s each on 4 vCPUs, summing to 62 s.", "Its runs, timed or not, include those on the perfect crystal, and any on an element, but not those behind its hull of competing phases."]}}